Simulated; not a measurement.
{"formula": "ZrTi5Pd6", "space_group": "Cmmm", "property": "magnetic ground state among collinear orders", "method": {"name": "r²SCAN", "program": "dft", "known_error": "On metals with no moment on V to Ni or in an f shell in our tests, it told rightly whether a magnet has a net moment or is an antiferromagnet in 4 of 7, gave moments to 7 of 18 that have no magnetic order, and made weak magnets' moments several times too large. Its competing phases and elements may have used any of our builds. Put on one zero, their energies agreed within 0.13 meV per atom in nine of ten, but about one magnetic run in fifty ended in another state."}, "notes": ["The moments are spins alone, and a site's is that within a sphere whose radius is about 0.4 of its atom's shortest bond.", "A label such as Ti1 counts that element's sites, in the structure's order.", "r²SCAN can give a metal moments that are too large, or that the real one lacks, and can choose the wrong order."], "caution": "Some of these results are doubtful; see the notes after them.", "values": {"magnetic_order": "ferrimagnetic", "kind_of_order_is_decided_in_this_method": false, "net_moment_μB_per_formula_unit": 0.21, "magnetisation_T": 0.013, "site_moments_μB": {"Zr": -0.19, "Ti1": 0.66, "Ti2": -0.75, "Ti3": 0.63}, "spin_polarisation_at_fermi_level_percent": -2, "list_of_orders": [{"order": "the ground state's order (spins opposed in none of the Ti2–Ti2 pairs at 2.72 Å, none of the Ti1–Ti3 pairs at 2.86 Å, none of the Ti3–Ti3 pairs at 2.88 Å and all of the Ti1–Zr pairs at 3.87 Å)", "energy_meV_per_magnetic_atom": -8.2}, {"order": "spins opposed in none of the Ti2–Ti2 pairs at 2.72 Å, none of the Ti1–Ti3 pairs at 2.86 Å, none of the Ti3–Ti3 pairs at 2.88 Å and half of the Ti1–Zr pairs at 3.87 Å", "energy_meV_per_magnetic_atom": -4.7}, {"order": "spins opposed in none of the Ti2–Ti2 pairs at 2.72 Å, none of the Ti1–Ti3 pairs at 2.86 Å and all of the Ti3–Ti3 pairs at 2.88 Å (no moment on Zr)", "energy_meV_per_magnetic_atom": -0.3}, {"order": "parallel spins", "energy_meV_per_magnetic_atom": 0}, {"order": "spins opposed in all of the Ti2–Ti2 pairs at 2.72 Å, none of the Ti1–Ti3 pairs at 2.86 Å and none of the Ti3–Ti3 pairs at 2.88 Å (no moment on Zr)", "energy_meV_per_magnetic_atom": 5.9}]}, "structure": {"cell": {"a": 4.063, "b": 12.171, "c": 7.732}, "sites": [["Zr", "2a", 0, 0, 0], ["Ti", "2d", 0, 0, 0.5], ["Ti", "4i", 0, 0.3245, 0], ["Ti", "4j", 0, 0.3339, 0.5], ["Pd", "4l", 0, 0.5, 0.256], ["Pd", "8n", 0, 0.1678, 0.2565]], "relaxed_in": "r²SCAN", "starting_structure": "a calculated one from the Alexandria database"}, "ground_state": {"method": "r²SCAN", "program": "dft", "energy_above_hull_meV_per_atom": 57}, "notes_on_the_results": {"notes": ["Another order lies about as low in the rougher runs, and the net moment is small, so the kind of order isn't decided.", "By their coarse meshes of k-points, the list's energies can be several meV off.", "The polarisation is averaged over about 0.1 eV, and is negative since it favours the minority spin.", "Spins are parallel out to 2.88 Å, and opposed in all of the Ti2–Ti3 pairs at 3.87 Å and in none of the Ti3–Ti3 pairs at 4.04 Å.", "This is the lowest state found from 28 collinear starts. The list's distances and energies, per Ti, are from rougher runs with fewer k-points, on the structure relaxed from parallel spins. With the two compared states relaxed and with the full k-points, this state lies 6.6 meV per Ti below parallel spins. The list leaves out further states, from +18.3 up."]}}